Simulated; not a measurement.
{"formula": "NiSnTaO6", "space_group": "P4_2nm", "property": "orbital make-up of the electronic states", "method": {"name": "r²SCAN+U (U = 2.4 eV on Ni), with Löwdin's projections of the states", "program": "our DFT code", "known_error": "In our tests on eleven compounds of Cr to Ni, VASP's U, which acts on other orbitals than our DFT code's, gave the d states 1 to 9 points more of the valence edge, in one made the lowest empty state another band's, and moved the d states' centre up by up to 0.4 eV and the anion's p down by up to 0.6 in the five where those were compared, while another choice of orbitals often changes a share by 10 to 60% of itself."}, "notes": ["Our DFT code projects the states on free atoms' orbitals, made orthogonal by Löwdin's method, and our own script averages over energy, so counts and shares are approximate.", "A shell's centre is the mean energy of the middle 80% of its filled states, over all its element's atoms, and its marks are the means around their 10% and 90% points. Its count includes its share of the bonds, so a formally empty shell has one too.", "What a shell has below the lowest energy that is counted, as in the 2s bands of N, O and F, is left out, so its count can be short.", "Energies are from the valence-band top, and states are counted down to −12 eV, or −17 for Sn 5s. A shell may have gaps between its marks, so its centre is a mean and needn't be a level. Weight in a distant band can pull a mark far out, and the centre too.", "The U lowers the filled states of the shell that it acts on and raises the empty ones, so these figures depend on its size.", "The shares of the highest filled and the lowest empty state are means over any states that are degenerate with them. Those within 0.3 eV can differ, since a flatter band nearby can outweigh that state.", "The rest of the states lies in shells that aren't named, such as most elements' outer s, or in no orbital, as between the atoms. Most metals' empty p shells aren't projected on, so their neighbours' counts and shares take in part of that weight.", "These states are calculated without spin–orbit coupling, which would split Sn 5p and Ta 5d.", "The remaining notes are on the crystal's structure and ground state.", "In our tests on oxides, the gap in r²SCAN with a U missed measured ones by 0.5 eV on average, and was about as often too wide as too narrow.", "r²SCAN+U can choose the wrong magnetic order, or give one to a crystal that really has none."], "caution": "The crystal's structure or ground state is in some doubt; see the notes after the results.", "values": {"filled_shells": {"Ni 3d": {"electrons_per_atom": 8.0, "centre_eV": -3.41, "lower_mark_eV": -5.6, "upper_mark_eV": -1.3}, "Sn 5s": {"electrons_per_atom": 0.6, "centre_eV": -6.98, "lower_mark_eV": -7.6, "upper_mark_eV": -3.8}, "Sn 5p": {"electrons_per_atom": 0.8, "centre_eV": -4.59, "lower_mark_eV": -6.2, "upper_mark_eV": -2.2}, "Ta 5d": {"electrons_per_atom": 2.3, "centre_eV": -4.19, "lower_mark_eV": -6.4, "upper_mark_eV": -2.0}, "O 2p": {"electrons_per_atom": 5.0, "centre_eV": -2.99, "lower_mark_eV": -5.8, "upper_mark_eV": -0.9}}, "shares_within_0.3_eV_of_the_valence_band_top_percent": {"O 2p": 68, "Ni 3d": 25, "Ta 5d": 3, "the rest": 4}, "shares_within_0.3_eV_of_the_conduction_band_bottom_percent": {"O 2p": 60, "Ni 3d": 34, "Ta 5d": 1, "Sn 5p": 1, "the rest": 4}, "shares_of_the_highest_filled_state_percent": {"O 2p": 69, "Ni 3d": 26, "Ta 5d": 1, "the rest": 4}, "shares_of_the_lowest_empty_state_percent": {"O 2p": 54, "Ni 3d": 37, "Ta 5d": 2, "Sn 5p": 1, "Sn 5s": 1, "the rest": 5}, "other_spins_edge_below_the_valence_band_top_eV": 0.27, "other_spins_edge_above_the_conduction_band_bottom_eV": 2.16, "top_and_bottom_have_opposite_spins": false}, "structure": {"cell": {"a": 4.704, "c": 9.103}, "sites": [["Ni", "2a", 0, 0, 0], ["Sn", "2a", 0, 0, 0.3329], ["Ta", "2a", 0, 0, 0.6646], ["O", "4c", 0.1877, 0.1877, 0.8354], ["O", "4c", 0.1951, 0.1951, 0.1599], ["O", "4c", 0.1965, 0.1965, 0.5067]], "relaxed_in": "r²SCAN+U (U = 2.4 eV on Ni)", "starting_structure": "a calculated one from the Alexandria database"}, "ground_state": {"method": "r²SCAN+U", "program": "our DFT code", "energy_above_hull_meV_per_atom": 105, "magnetic_order": "ferromagnetic"}, "notes_on_the_results": {"notes": ["The remaining notes are on the crystal's structure and ground state.", "The electrons with a U may settle in several states, and this is the lowest that a search found in this cell."]}, "run_times": {"this_property": ["Our DFT code, r²SCAN+U single point with density of states (18 atoms, 144 k-points, 864-point k-mesh for the density of states, spin-polarised): 72 s on 16 vCPUs (AMD EPYC)."]}}